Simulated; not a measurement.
{"formula": "C28H24Cu2N6O12", "space_group": "P-1", "property": "refractive index and optical absorption", "method": {"name": "r²SCAN+rVV10 by independent particles, moved to HSE06's gap, without excitons, local fields, phonons or spin–orbit coupling", "program": "dft", "known_error": "We have no test on magnets, and in our tests on 54 other crystals with direct gaps over 1.2 eV, it missed the refractive index measured below the gap by 3% on average."}, "notes": ["In a magnet one shift for all transitions is crude, and those within an ion's own shell, which colour many such crystals, are missing. Local fields, which are strong in a molecule or a molecular ion, would lower the index most along its bonds, and can halve the birefringence, though they hardly changed a carbonate's.", "The onsets share the error of HSE06's gap. In our tests on nine magnetic oxides of copper, HSE06's gap was always wider than the measured one, by 1.4 eV on average.", "Coordinates of k are in the reciprocal axes of the conventional cell.", "The remaining notes are on the crystal's structure and ground state.", "Without a U, the gap in r²SCAN+rVV10 of a compound with moments on an open d shell can be several times too narrow.", "r²SCAN+rVV10 can choose the wrong magnetic order, or give one to a crystal that really has none."], "caution": "The crystal's structure or ground state is in some doubt; see the notes after the results.", "values": {"refractive_index_at_long_wavelengths": 1.81, "electronic_permittivity": 3.29, "refractive_index_at_589_nm": 1.86, "refractive_index_at_589_nm_by_polarisation": {"at 18° from a": 1.54, "at 18° from c": 1.94, "at 47° from b": 2.07}, "birefringence_at_long_wavelengths": 0.466, "birefringence_at_589_nm": 0.525, "abbe_number": 21, "onset_of_direct_absorption_at_1_per_μm_eV": 3.53, "onset_above_band_gap_eV": 0.15, "onset_of_direct_absorption_at_10_per_μm_eV": 4.74, "direct_absorption_at_589_nm_per_μm": 0, "efficiency_of_an_ideal_solar_cell_0.5_μm_thick_by_direct_absorption_percent": 0.7}, "structure": {"cell": {"a": 6.66, "b": 10.282, "c": 10.766, "alpha": 69.32, "beta": 80.74, "gamma": 76.44}, "sites": [["N", "2i", 0.0272, 0.1984, 0.2392], ["N", "2i", 0.2304, 0.5832, 0.1889], ["N", "2i", 0.4231, 0.3295, 0.3262], ["H", "2i", 0.0043, 0.076, 0.8942], ["H", "2i", 0.0035, 0.8779, 0.3473], ["H", "2i", 0.0756, 0.6923, 0.5747], ["H", "2i", 0.1351, 0.7308, 0.0104], ["H", "2i", 0.1805, 0.57, 0.9085], ["H", "2i", 0.237, 0.4496, 0.7054], ["H", "2i", 0.3201, 0.4145, 0.9196], ["H", "2i", 0.361, 0.0098, 0.8945], ["H", "2i", 0.3755, 0.9506, 0.4239], ["H", "2i", 0.3756, 0.983, 0.136], ["H", "2i", 0.4048, 0.8643, 0.6707], ["H", "2i", 0.4423, 0.2084, 0.7083], ["Cu", "2i", 0.3526, 0.4123, 0.1372], ["C", "2i", 0.0611, 0.82, 0.17], ["C", "2i", 0.0649, 0.7942, 0.3042], ["C", "2i", 0.1418, 0.7112, 0.1155], ["C", "2i", 0.1508, 0.6574, 0.3847], ["C", "2i", 0.1511, 0.6154, 0.5259], ["C", "2i", 0.2373, 0.5566, 0.3207], ["C", "2i", 0.2396, 0.4817, 0.5979], ["C", "2i", 0.3351, 0.4183, 0.3954], ["C", "2i", 0.3373, 0.3796, 0.5342], ["C", "2i", 0.4349, 0.1852, 0.0242], ["C", "2i", 0.4385, 0.2415, 0.6011], ["C", "2i", 0.4643, 0.8462, 0.4715], ["C", "2i", 0.4761, 0.7986, 0.6097], ["C", "2i", 0.4934, 0.026, 0.0583], ["O", "2i", 0.0141, 0.3333, 0.1887], ["O", "2i", 0.0318, 0.8652, 0.823], ["O", "2i", 0.0979, 0.1353, 0.3491], ["O", "2i", 0.307, 0.5025, 0.9454], ["O", "2i", 0.3653, 0.2615, 0.9149], ["O", "2i", 0.4615, 0.2298, 0.1158]], "relaxed_in": "r²SCAN+rVV10", "starting_structure": "a measured one from the Crystallography Open Database"}, "ground_state": {"method": "r²SCAN+rVV10", "program": "dft", "energy_above_hull_meV_per_atom": 300, "magnetic_order": "antiferromagnetic", "kind_of_order_is_decided_in_this_method": false}, "notes_on_the_results": {"notes": ["Every transition is moved up by 1.65 eV, which makes the least direct gap 3.53 eV, as in HSE06. The band gap in HSE06 is 3.38 eV, and without phonons nothing is absorbed between the two.", "The transition across r²SCAN+rVV10's least direct gap, at the zone-boundary point k = (0, 0.5, 0), is weak: its Kane energy 2|p|²/m is 0.03 eV, as a mean over polarisations. The first transition at that point whose mean Kane energy is 1 eV or more lies 1.30 eV higher.", "Some polarisation reaches 1 per μm at 3.53 eV, and each has done so by 4.20 eV. But they don't all reach it at once until 4.50 eV.", "Up to 11 eV, the mean ε₂, smoothed by 0.1 eV, has peaks of 5.9 at 5.5 eV, 2.6 at 6.2 eV, 2.7 at 7.3 eV and 1.3 at 9.3 eV.", "The remaining notes are on the crystal's structure and ground state.", "Its volume ends 5% smaller than in the measured structure from which it began. The calculation leaves out thermal and zero-point expansion.", "The magnetic order is undecided, since the lowest states are too close to rank with confidence.", "The gap depends on the order: in r²SCAN+rVV10 and on the same k-points, another state, with a net moment of 1.0 μB per formula unit, has a gap that is 0.07 eV narrower."]}, "run_times": {"this_property": ["HSE06 single point with band energies (72 atoms, 12 k-points, bands at 5 k-points, spin-polarised): 2.2 min on 32 vCPUs (Intel Xeon).", "r²SCAN+rVV10 single point with independent-particle optics (72 atoms, 72 k-points, 36-point k-mesh for the optics, 305 bands, k·p interpolation between the k-points, spin-polarised): 5.8 min on 16 vCPUs (Intel Xeon).", "r²SCAN+rVV10 single point with independent-particle optics (72 atoms, 72 k-points, 1 k-point for the optics, 92 empty bands, spin-polarised): 9.0 min on 16 vCPUs (Intel Xeon).", "Together these used 5.2 vCPU-hours."]}}